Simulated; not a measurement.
{"formula": "Li2PbZrF8", "space_group": "I-4", "property": "orbital make-up of the electronic states", "method": {"name": "r²SCAN, with Löwdin's projections of the states", "program": "our DFT code", "known_error": "In our tests on 61 crystals, our DFT code and VASP agreed within 0.05 eV on a centre and 1 point on a share nine times in ten, but another choice of orbitals often changes a share by 10 to 60% of itself, and typically moves a centre by 0.1 eV, or by 0.3 for an early metal's d and 0.7 for a metal's p."}, "notes": ["Our DFT code projects the states on free atoms' orbitals, made orthogonal by Löwdin's method, and our own script averages over energy, so counts and shares are approximate.", "A shell's centre is the mean energy of the middle 80% of its filled states, over all its element's atoms, and its marks are the means around their 10% and 90% points. Its count includes its share of the bonds, so a formally empty shell has one too.", "What a shell has below the lowest energy that is counted, as in the 2s bands of N, O and F, is left out, so its count can be short.", "Energies are from the valence-band top, and states are counted down to −12 eV, or −17 for Pb 6s. A shell may have gaps between its marks, so its centre is a mean and needn't be a level. Weight in a distant band can pull a mark far out, and the centre too.", "The shares of the highest filled and the lowest empty state are means over any states that are degenerate with them. Those within 0.3 eV can differ, since a flatter band nearby can outweigh that state.", "The rest of the states lies in shells that aren't named, such as most elements' outer s, or in no orbital, as between the atoms. Most metals' empty p shells aren't projected on, so their neighbours' counts and shares take in part of that weight.", "These states are calculated without spin–orbit coupling, which would split Pb 6p.", "The remaining notes are on the crystal's structure and ground state.", "The gap of a halide in r²SCAN is typically 25 to 35% too narrow, by our tests.", "With spin–orbit coupling a gap in r²SCAN is usually too narrow, so it needn't be nearer the real one than the gap without."], "values": {"filled_shells": {"Pb 6s": {"electrons_per_atom": 1.9, "centre_eV": -3.83, "lower_mark_eV": -6.3, "upper_mark_eV": -0.1}, "Pb 6p": {"electrons_per_atom": 0.6, "centre_eV": -3.54, "lower_mark_eV": -4.5, "upper_mark_eV": -2.1}, "Zr 4d": {"electrons_per_atom": 1.4, "centre_eV": -4.08, "lower_mark_eV": -4.6, "upper_mark_eV": -3.0}, "F 2p": {"electrons_per_atom": 5.6, "centre_eV": -2.82, "lower_mark_eV": -4.3, "upper_mark_eV": -1.6}}, "shares_within_0.3_eV_of_the_valence_band_top_percent": {"F 2p": 61, "Pb 6s": 36, "Zr 4d": 1, "the rest": 2}, "shares_within_0.3_eV_of_the_conduction_band_bottom_percent": {"Zr 4d": 83, "F 2p": 12, "Pb 6p": 2, "the rest": 3}, "shares_of_the_highest_filled_state_percent": {"F 2p": 64, "Pb 6s": 33, "Zr 4d": 2, "the rest": 1}, "shares_of_the_lowest_empty_state_percent": {"Zr 4d": 84, "F 2p": 11, "Pb 6p": 3, "the rest": 2}}, "structure": {"cell": {"a": 5.179, "c": 11.165}, "sites": [["Li", "2a", 0, 0, 0], ["Li", "2c", 0, 0.5, 0.25], ["Pb", "2b", 0, 0, 0.5], ["Zr", "2d", 0, 0.5, 0.75], ["F", "8g", 0.1268, 0.2825, 0.9067], ["F", "8g", 0.1855, 0.7876, 0.311]], "relaxed_in": "r²SCAN", "starting_structure": "a calculated one, made by putting other elements into a structure from the Materials Project or the Crystallography Open Database and relaxing it with the learned potential PET-OMat"}, "ground_state": {"method": "r²SCAN", "program": "our DFT code", "energy_above_hull_meV_per_atom": 11, "magnetic_order": "none"}, "run_times": {"this_property": ["Our DFT code, r²SCAN single point with density of states (12 atoms, 6×6×6 k-mesh, 12×12×12 k-mesh for the density of states): 31 s on 16 vCPUs (Intel Xeon)."]}}